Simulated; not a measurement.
{"formula": "TaNi14Cu", "space_group": "P4/mmm", "property": "electric field gradients and quadrupole couplings", "method": {"name": "r²SCAN", "program": "our DFT code", "known_error": "In our tests on 74 crystals, none a known magnet or with a U, 83 quadrupole couplings lay typically 10% from the measured ones, but small ones can be far off, and in four salts with nearly degenerate d orbitals Fe's Mössbauer splittings were mostly 1.6 to 3 times too large."}, "notes": ["The gradients are for atoms at rest. Vzz is the tensor's principal value of largest size. A coupling is the size of eQVzz/h, for the isotope's tabulated quadrupole moment Q (Stone, IAEA, INDC(NDS)-0833, 2021). A site's number counts its element's sites in the structure's order.", "Spin–orbit coupling is left out, which can move the gradients at and beside Ta. In our tests it moved some heavy elements' by next to nothing, and Bi's in Bi₂Se₃ by over half.", "The gradients are those of the magnetic state, whose order, uneven filling of the orbitals or slight distortion can give a site a gradient or an asymmetry that the structure's symmetry forbids. Where it makes a site's atoms differ, the largest is given. An NQR line leaves out the hyperfine field of that order, which would split it.", "The remaining notes are on the crystal's structure and ground state.", "r²SCAN can give a metal moments that are too large, or that the real one lacks, and can choose the wrong order."], "caution": "Some of these results are doubtful; see the notes after them.", "structure": {"cell": {"a": 4.997, "c": 7.032}, "sites": [["Ta", "1a", 0, 0, 0], ["Ni", "1b", 0, 0, 0.5], ["Ni", "1d", 0.5, 0.5, 0.5], ["Ni", "2e", 0, 0.5, 0.5], ["Ni", "2f", 0, 0.5, 0], ["Ni", "8r", 0.2523, 0.2523, 0.2568], ["Cu", "1c", 0.5, 0.5, 0]], "relaxed_in": "r²SCAN", "starting_structure": "a calculated one from the Alexandria database"}, "values": {"sites": {"Ta": {"Vzz_1e21_V_per_m2": -6.0, "asymmetry": 0.0, "isotope": "181Ta", "quadrupole_coupling_size_MHz": 460, "highest_NQR_line_MHz": 98.5}, "Ni1": {"Vzz_1e21_V_per_m2": 2.03, "asymmetry": 0.0, "isotope": "61Ni", "quadrupole_coupling_size_MHz": 7.93, "highest_NQR_line_MHz": 3.97}, "Ni2": {"Vzz_1e21_V_per_m2": -1.58, "asymmetry": 0.0, "isotope": "61Ni", "quadrupole_coupling_size_MHz": 6.17, "highest_NQR_line_MHz": 3.09}, "Ni3": {"Vzz_1e21_V_per_m2": 1.0, "asymmetry": 0.89, "isotope": "61Ni", "quadrupole_coupling_size_MHz": 3.92, "highest_NQR_line_MHz": 2.21}, "Ni4": {"Vzz_1e21_V_per_m2": 5.55, "asymmetry": 0.31, "isotope": "61Ni", "quadrupole_coupling_size_MHz": 21.7, "highest_NQR_line_MHz": 11.0}, "Ni5": {"Vzz_1e21_V_per_m2": -0.87, "asymmetry": 0.0, "isotope": "61Ni", "quadrupole_coupling_size_MHz": 3.4, "highest_NQR_line_MHz": 1.7}, "Cu": {"Vzz_1e21_V_per_m2": 0.12, "asymmetry": 0.0, "Vzz_axis": "along c", "isotope": "63Cu", "quadrupole_coupling_size_MHz": 0.664, "highest_NQR_line_MHz": 0.332}}}, "ground_state": {"method": "r²SCAN", "program": "our DFT code", "energy_above_hull_meV_per_atom": 54, "magnetic_order": "ferromagnetic", "kind_of_order_is_decided_in_this_method": false}, "notes_on_the_results": {"notes": ["At Cu, a coarser mesh of k-points changes the gradient by 25%.", "By Löwdin's projections, Cu's d orbitals hold 9.75 electrons, and dxy + dx²−y² − (dxz + dyz)/2 − dz² is 0.00, with z along the axis of Vzz. These counts move charge from anions to cations, so they compare only between sites with like neighbours, and to about 0.03 electron. A positive imbalance makes Vzz more positive, but uneven p orbitals, which aren't counted, often outweigh it.", "The gradient at Ni1, Ni2, Ni3, Ni4 and Ni5 is less sure than the known error says. In our repeats of gradients over 0.3 × 10²¹ V/m² that passed our other checks, our DFT code's and VASP's sizes differed by over a quarter at 17 of 48 sites of Ni and 12 of 44 of Ir, against 4% of all others.", "At Ta, Ni1, Ni2, Ni3, Ni4 and Ni5, a coarser mesh of k-points may change the gradient by up to a quarter, or by 0.04 × 10²¹ V/m² where it is small.", "Where the asymmetry is near 1, Vzz's sign and axis say little.", "The remaining notes are on the crystal's structure and ground state.", "The magnetic order is undecided, since the lowest states are too close to rank with confidence."]}, "run_times": {"this_property": ["Our DFT code, r²SCAN single point with electric field gradients, 2 runs (16 atoms, spin-polarised): 82 s (490 k-points) and 1.8 min (1,134 k-points) on 16 vCPUs (Intel Xeon).", "Our DFT code, r²SCAN single point (16 atoms, 1,176 k-points, spin-polarised): 2.9 min on 16 vCPUs (Intel Xeon).", "Together these used 97 vCPU-minutes."]}}